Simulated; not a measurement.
{"formula": "ScInGeBr6", "space_group": "P312", "property": "Bader charges", "method": {"name": "r²SCAN+rVV10, with Bader's analysis of the density", "program": "our DFT code", "known_error": "In our tests on over 100 crystals, our DFT code's and VASP's mean charges of an element differed by 0.01 e in the median, and by about 0.3 e at most, in perchlorates, where our DFT code's match a calculation with all the electrons."}, "notes": ["A Bader charge is not an oxidation state: in a salt it's usually smaller, and in an alloy it also counts how the atoms share the space.", "Our own script averages the atoms' charges, and gives any maximum of the density on a bond between two like atoms of a non-metal or metalloid to those atoms.", "The remaining notes are on the crystal's structure and ground state.", "The gap of a halide in r²SCAN+rVV10 is typically 25 to 35% too narrow, by our tests."], "structure": {"cell": {"a": 7.046, "c": 6.833}, "sites": [["Sc", "1a", 0, 0, 0], ["In", "1d", "1/3", "2/3", 0.5], ["Ge", "1e", "2/3", "1/3", 0], ["Br", "6l", 0.3196, 0.0301, 0.2277]], "relaxed_in": "r²SCAN+rVV10", "starting_structure": "a calculated one from the Alexandria database"}, "values": {"mean_charges_e": {"Sc": 1.91, "In": 0.79, "Ge": 1.03, "Br": -0.62}, "mean_basin_volumes_Å3": {"Sc": 10.5, "In": 30.6, "Ge": 17.3, "Br": 38.4}}, "ground_state": {"method": "r²SCAN+rVV10", "program": "our DFT code", "energy_above_hull_meV_per_atom": 121, "magnetic_order": "none"}, "run_times": {"this_property": ["Our DFT code, r²SCAN+rVV10 single point with Bader charges (9 atoms, 150 k-points): 18 s on 4 vCPUs (AMD EPYC)."]}}